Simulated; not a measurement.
{"formula": "BaRhAsO6", "space_group": "P312", "property": "Bader charges", "method": {"name": "r²SCAN, with Bader's analysis of the density", "program": "our DFT code", "known_error": "In our tests on over 100 crystals, our DFT code's and VASP's mean charges of an element differed by 0.01 e in the median, and by about 0.3 e at most, in perchlorates, where our DFT code's match a calculation with all the electrons."}, "notes": ["A Bader charge is not an oxidation state: in a salt it's usually smaller, and in an alloy it also counts how the atoms share the space.", "Our own script averages the atoms' charges, and gives any maximum of the density on a bond between two like atoms of a non-metal or metalloid to those atoms.", "The remaining notes are on the crystal's structure and ground state.", "r²SCAN can choose the wrong magnetic order, or give one to a crystal that really has none."], "caution": "The crystal's structure or ground state is in some doubt; see the notes after the results.", "structure": {"cell": {"a": 5.068, "c": 5.78}, "sites": [["Ba", "1a", 0, 0, 0], ["Rh", "1d", "1/3", "2/3", 0.5], ["As", "1f", "2/3", "1/3", 0.5], ["O", "6l", 0.3978, 0.016, 0.315]], "relaxed_in": "r²SCAN", "starting_structure": "a calculated one from the Alexandria database"}, "values": {"mean_charges_e": {"Ba": 1.71, "Rh": 1.83, "As": 2.82, "O": -1.06}, "mean_basin_volumes_Å3": {"Ba": 25.7, "Rh": 10.5, "As": 6.0, "O": 14.3}}, "ground_state": {"method": "r²SCAN", "program": "our DFT code", "energy_above_hull_meV_per_atom": 96, "magnetic_order": "antiferromagnetic"}, "notes_on_the_results": {"notes": ["The remaining notes are on the crystal's structure and ground state.", "Without a U, the gap in r²SCAN of a compound with moments on an open d shell can be several times too narrow.", "The ground state leaves out spin–orbit coupling, which is strong on Rh, and can change or remove the moments, and with them the order and any gap."]}, "run_times": {"this_property": ["Our DFT code, r²SCAN single point with Bader charges (18 atoms, 224 k-points, spin-polarised): 55 s on 16 vCPUs (AMD EPYC)."]}}